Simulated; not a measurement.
{"formula": "HfTi2Sn", "space_group": "Cmcm", "property": "magnetic ground state among collinear orders", "method": {"name": "r²SCAN", "program": "dft", "known_error": "On metals with no moment on V to Ni or in an f shell in our tests, it told rightly whether a magnet has a net moment or is an antiferromagnet in 4 of 7, gave moments to 7 of 18 that have no magnetic order, and made weak magnets' moments several times too large. Its competing phases and elements may have used any of our builds. Put on one zero, their energies agreed within 0.13 meV per atom in nine of ten, but about one magnetic run in fifty ended in another state."}, "notes": ["The moments are spins alone, and a site's is that within a sphere whose radius is about 0.4 of its atom's shortest bond.", "The values with spin–orbit coupling rest on a further run, with no atom moved and the spins started along c. All the others leave it out."], "caution": "Some of these results are doubtful; see the notes after them.", "structure": {"cell": {"a": 6.445, "b": 9.85, "c": 4.841}, "sites": [["Hf", "4c", 0, 0.1257, 0.25], ["Ti", "8g", 0.2215, 0.4059, 0.25], ["Sn", "4c", 0, 0.6715, 0.25]], "relaxed_in": "r²SCAN", "starting_structure": "a calculated one, made by putting other elements into a structure from the Materials Project or the Crystallography Open Database and relaxing it with the learned potential PET-OMat"}, "values": {"magnetic_order": "antiferromagnetic", "kind_of_order_is_decided_in_this_method": true, "net_moment_μB_per_formula_unit": 0.0, "site_moments_μB": {"Ti": [0.73, -0.73]}, "with_spin_orbit": {"sizes_of_spin_moments_μB": {"Ti": 0.72}}, "without_it_on_the_same_k_points": {"sizes_of_spin_moments_μB": {"Ti": 0.73}}, "list_of_orders": [{"order": "the ground state's order (spins opposed in all of the Ti–Ti pairs at 2.80 Å and all at 3.02 Å)", "energy_meV_per_magnetic_atom": -20}, {"order": "spins opposed in none of the Ti–Ti pairs at 2.80 Å and all at 3.02 Å (0.4 μB on Ti)", "energy_meV_per_magnetic_atom": -1.7}, {"order": "no moments", "energy_meV_per_magnetic_atom": 0}]}, "ground_state": {"method": "r²SCAN", "program": "dft", "energy_above_hull_meV_per_atom": 0}, "notes_on_the_results": {"notes": ["By their coarse meshes of k-points, the list's energies can be several meV off.", "Spins are opposed in all of the Ti–Ti pairs at 2.85 Å and in all at 3.05 Å. The spins form alternating (101) layers, 1.9 Å apart. Only some starts reach its moments, and DFT often gives such a metal moments that the real one lacks, so this one's may not be real.", "This is the lowest state found from 16 collinear starts. The list's distances and energies, per Ti, are from rougher runs with fewer k-points, on the structure relaxed from parallel spins. With the two compared states relaxed and with the full k-points, this state lies 23 meV per Ti below the state without moments."]}}